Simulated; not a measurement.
{"formula": "NiPdAg", "space_group": "P4/nmm", "property": "electric field gradients and quadrupole couplings", "method": {"name": "r²SCAN", "program": "our DFT code", "known_error": "In our tests on 74 crystals, none a known magnet or with a U, 83 quadrupole couplings lay typically 10% from the measured ones, but small ones can be far off, and in four salts with nearly degenerate d orbitals Fe's Mössbauer splittings were mostly 1.6 to 3 times too large."}, "notes": ["The gradients are for atoms at rest. Vzz is the tensor's principal value of largest size. A coupling is the size of eQVzz/h, for the isotope's tabulated quadrupole moment Q (Stone, IAEA, INDC(NDS)-0833, 2021).", "The gradient at Pd is what is left of large parts that cancel. In our repeats of gradients over 0.3 × 10²¹ V/m² that passed our other checks, our DFT code's and VASP's sizes differed by over a quarter at 3 of 36 sites of Pd and 12 of 55 of Pt.", "The gradient at Ni is less sure than the known error says. In our repeats of gradients over 0.3 × 10²¹ V/m² that passed our other checks, our DFT code's and VASP's sizes differed by over a quarter at 17 of 48 sites of Ni and 12 of 44 of Ir, against 4% of all others.", "The gradients are those of the magnetic state, whose order, uneven filling of the orbitals or slight distortion can give a site a gradient or an asymmetry that the structure's symmetry forbids. Where it makes a site's atoms differ, the largest is given. An NQR line leaves out the hyperfine field of that order, which would split it.", "The remaining notes are on the crystal's structure and ground state.", "r²SCAN can give a metal moments that are too large, or that the real one lacks, and can choose the wrong order."], "caution": "Some of these results are doubtful; see the notes after them.", "structure": {"origin_choice": 2, "cell": {"a": 2.797, "c": 10.93}, "sites": [["Ni", "2c", 0.25, 0.25, 0.0618], ["Pd", "2c", 0.25, 0.25, 0.7858], ["Ag", "2c", 0.25, 0.25, 0.4022]], "relaxed_in": "r²SCAN", "starting_structure": "a calculated one from the Alexandria database"}, "values": {"sites": {"Ni": {"Vzz_1e21_V_per_m2": 0.9, "asymmetry": 0.0, "Vzz_axis": "along c", "isotope": "61Ni", "quadrupole_coupling_size_MHz": 3.51, "highest_NQR_line_MHz": 1.75}, "Pd": {"Vzz_1e21_V_per_m2": 1.03, "asymmetry": 0.0, "isotope": "105Pd", "quadrupole_coupling_size_MHz": 16.4, "highest_NQR_line_MHz": 4.91}, "Ag": {"Vzz_1e21_V_per_m2": -0.29, "asymmetry": 0.0}}}, "ground_state": {"method": "r²SCAN", "program": "our DFT code", "energy_above_hull_meV_per_atom": 51, "magnetic_order": "ferromagnetic", "kind_of_order_is_decided_in_this_method": false}, "notes_on_the_results": {"notes": ["By Löwdin's projections, Ni's d orbitals hold 8.76 electrons, and dxy + dx²−y² − (dxz + dyz)/2 − dz² is +0.04, with z along the axis of Vzz. These counts move charge from anions to cations, so they compare only between sites with like neighbours, and to about 0.03 electron. A positive imbalance makes Vzz more positive, but uneven p orbitals, which aren't counted, often outweigh it.", "At Pd and Ag, a coarser mesh of k-points may change the gradient by up to a quarter, or by 0.04 × 10²¹ V/m² where it is small.", "The remaining notes are on the crystal's structure and ground state.", "The magnetic order is undecided, since the lowest states are too close to rank with confidence."]}, "run_times": {"this_property": ["Our DFT code, r²SCAN single point with electric field gradients, 2 runs (6 atoms, spin-polarised): 40 s (2,048 k-points) and 78 s (4,410 k-points) on 16 vCPUs (AMD EPYC).", "Our DFT code, r²SCAN single point (6 atoms, 1,296 k-points, spin-polarised): 98 s on 4 vCPUs (AMD EPYC).", "Together these used 38 vCPU-minutes."]}}